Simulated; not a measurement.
{"formula": "C3H12N12O2", "space_group": "P-1", "property": "relaxed structure and formation energy", "method": {"name": "r²SCAN+rVV10", "program": "dft", "known_error": "On molecular and organic crystals with hydrogen in our tests, none with a Hubbard U, it put 14 formation energies 0.1 eV per atom below their measured enthalpies, and made volumes 5% too small, on average. Its competing phases and elements may have used any of our builds. Put on one zero, their energies agreed within 0.13 meV per atom in nine of ten, but about one magnetic run in fifty ended in another state."}, "notes": ["The hull is built from a list of measured and predicted phases of these elements, in the same method. Most of those were relaxed by a learned potential and then loosely by DFT, which in a few left the potential's cell as it was.", "The formation energy leaves out zero-point energy, which matters with so much hydrogen, and in our tests those of compounds rich in N–H bonds lay 0.06 to 0.19 eV per atom below their measured enthalpies.", "The cohesive energy is relative to free atoms, and not to free molecules.", "An organic compound can lie far above the hull and still keep, since its bonds change only over high barriers.", "The groups are judged by their atoms' distances, and leave out bonds to metals.", "A label such as C1 counts that element's sites, in the structure's order.", "The formation energy is relative to graphite, H₂ molecules, O₂ molecules and N₂ molecules.", "In a crystal of molecules, the gap in r²SCAN+rVV10 was typically 35 to 45% narrower than by G₀W₀ in our tests."], "values": {"formation_energy_eV_per_atom": -0.032, "energy_above_hull_meV_per_atom": 367, "cohesive_energy_eV_per_atom": 3.98, "band_gap_eV": 3.41, "gap_is_direct": false, "least_direct_gap_eV": 3.45, "density_g_per_cm3": 1.65, "volume_Å3_per_atom": 8.6, "magnetic_order": "none", "covalent_groups_of_non_metals_per_formula_unit": {"CH9N6": 1, "C2H3N6O2": 1}, "dimensions_of_bonding": 0, "is_polar": false, "nearest_neighbours_Å": {"H–N": 1.01, "C–H": 1.09, "O–N": 1.25, "N–N": 1.29, "C–N": 1.33}, "neighbours": {"C1 and C3": "3 N at 1.33 to 1.36 Å", "C2": "3 H at 1.09 Å and 1 N at 1.45 Å", "H1, H5 and H8": "1 C at 1.09 Å", "H2": "1 N at 1.03 Å, facing 1 N at 1.98 Å (N–H···N 163°)", "H3 and H12": "1 N at 1.01 to 1.02 Å, facing 1 O at 1.97 to 1.99 Å (N–H···O 139 to 156°)", "H4 and H7": "1 N at 1.01 to 1.02 Å, facing 1 O at 2.12 to 2.14 Å (N–H···O 132 to 171°)", "H6 and H10": "1 N at 1.01 to 1.02 Å, facing 1 N at 2.25 to 2.46 Å (N–H···N 135 to 150°)", "H9 and H11": "1 N at 1.02 Å, facing 1 N at 2.16 to 2.21 Å (N–H···N 146 to 164°)", "O1 and O2": "1 N at 1.25 to 1.26 Å", "N1, N3 and N4": "1 H at 1.01 to 1.03 Å, 1 C at 1.33 to 1.34 Å and 1 N at 1.40 Å (C–N–N 117 to 120°)", "N2, N7 and N10": "2 H at 1.01 to 1.02 Å (108 to 109° apart) and 1 N at 1.40 Å", "N5": "1 N at 1.34 Å and 2 C at 1.36 and 1.45 Å", "N6 and N12": "1 N at 1.32 to 1.35 Å and 1 C at 1.34 to 1.36 Å (N–N–C 106 to 118°)", "N8 and N11": "2 N at 1.29 to 1.35 Å (107 to 112° apart)", "N9": "2 O at 1.25 and 1.26 Å and 1 N at 1.32 Å"}, "lowest_mixture_of_other_formulas": [{"formula": "NH4CH2O2N", "space_group": "Ibam", "share_of_atoms": 0.379, "formation_energy_eV_per_atom": -0.731, "structure_is_from": "the Materials Project"}, {"formula": "C3H6N6", "space_group": "P2_1/c", "share_of_atoms": 0.345, "formation_energy_eV_per_atom": -0.23}, {"formula": "N2", "space_group": "P4_2/mnm", "share_of_atoms": 0.184, "formation_energy_eV_per_atom": -0.047, "structure_is_from": "the Materials Project"}, {"formula": "NH3", "space_group": "P2_13", "share_of_atoms": 0.092, "formation_energy_eV_per_atom": -0.365, "structure_is_from": "the Materials Project"}], "energy_above_that_mixture_meV_per_atom": 367}, "measured": ["Measured at 200 K: a = 6.865 Å, b = 7.980 Å, c = 10.518 Å, α = 101.31°, β = 103.78° and γ = 103.12° (Chemistry of Materials, 2008; COD 4001177). The relaxed volume is 5.1% smaller. In the measured cell, the relaxed fractional coordinates put every atom but H within 0.17 Å of its measured place, and every H within 0.26 Å. A measured place of H is often rough, above all where it was found with X-rays, which hardly see H and put it too near the atom that it is bonded to.", "Measured: volume 9.06 Å³/atom (200 K, diffraction).", "Measured: volume 9.03 Å³/atom (173 K, diffraction)."], "structure": {"cell": {"a": 6.708, "b": 7.832, "c": 10.4, "alpha": 102.53, "beta": 104.51, "gamma": 100.92}, "sites": [["C", "2i", 0.0343, 0.4931, 0.1843], ["C", "2i", 0.1746, 0.7158, 0.5054], ["C", "2i", 0.269, 0.0362, 0.6593], ["H", "2i", 0.0063, 0.6608, 0.4469], ["H", "2i", 0.0544, 0.746, 0.7725], ["H", "2i", 0.1861, 0.3732, 0.876], ["H", "2i", 0.2046, 0.7886, 0.0553], ["H", "2i", 0.2085, 0.6806, 0.603], ["H", "2i", 0.2085, 0.8711, 0.217], ["H", "2i", 0.2623, 0.2147, 0.1638], ["H", "2i", 0.2735, 0.6649, 0.4457], ["H", "2i", 0.3172, 0.2838, 0.335], ["H", "2i", 0.3404, 0.599, 0.1928], ["H", "2i", 0.3677, 0.4895, 0.7394], ["H", "2i", 0.4368, 0.6545, 0.8839], ["O", "2i", 0.2697, 0.0256, 0.9861], ["O", "2i", 0.4154, 0.2463, 0.9157], ["N", "2i", 0.0727, 0.3539, 0.232], ["N", "2i", 0.1411, 0.7643, 0.1305], ["N", "2i", 0.16, 0.4809, 0.8412], ["N", "2i", 0.1878, 0.6082, 0.162], ["N", "2i", 0.2299, 0.9113, 0.5369], ["N", "2i", 0.2325, 0.9741, 0.7657], ["N", "2i", 0.2739, 0.3197, 0.2456], ["N", "2i", 0.2608, -0.0024, 0.4428], ["N", "2i", 0.3085, 0.0863, 0.8911], ["N", "2i", 0.3135, 0.581, 0.7981], ["N", "2i", 0.3173, 0.1688, 0.5054], ["N", "2i", 0.3259, 0.2, 0.6397]], "relaxed_in": "r²SCAN+rVV10", "before_relaxation": {"source": "a measured one from the Crystallography Open Database", "space_group": "P-1", "cell": {"a": 6.865, "b": 7.98, "c": 10.518, "alpha": 101.31, "beta": 103.78, "gamma": 103.12}, "sites": [["C", "2i", 0.0297, 0.4977, 0.1828], ["C", "2i", 0.1698, 0.7275, 0.5089], ["C", "2i", 0.2704, 0.043, 0.6591], ["H", "2i", 0.031, 0.683, 0.466], ["H", "2i", 0.048, 0.729, 0.7827], ["H", "2i", 0.172, 0.376, 0.8633], ["H", "2i", 0.196, 0.796, 0.069], ["H", "2i", 0.205, 0.692, 0.594], ["H", "2i", 0.208, 0.864, 0.214], ["H", "2i", 0.239, 0.23, 0.161], ["H", "2i", 0.254, 0.682, 0.457], ["H", "2i", 0.295, 0.289, 0.315], ["H", "2i", 0.304, 0.604, 0.185], ["H", "2i", 0.366, 0.509, 0.751], ["H", "2i", 0.412, 0.645, 0.879], ["O", "2i", 0.2644, 0.0281, 0.9814], ["O", "2i", 0.4111, 0.2482, 0.9096], ["N", "2i", 0.0595, 0.355, 0.2226], ["N", "2i", 0.1443, 0.7725, 0.1367], ["N", "2i", 0.157, 0.4749, 0.8378], ["N", "2i", 0.185, 0.6154, 0.1642], ["N", "2i", 0.2313, 0.9216, 0.54], ["N", "2i", 0.2319, 0.9771, 0.7648], ["N", "2i", 0.2559, 0.3225, 0.2332], ["N", "2i", 0.2645, 0.008, 0.4461], ["N", "2i", 0.3052, 0.0889, 0.8869], ["N", "2i", 0.3147, 0.5854, 0.8024], ["N", "2i", 0.3228, 0.1768, 0.5068], ["N", "2i", 0.3296, 0.2051, 0.64]]}}, "notes_on_the_results": {"notes": ["DFT reaches this structure both by itself and after a learned potential has taken the relaxation's first steps. No distortion of lower symmetry was looked for, except any that an order of spins or orbitals brings, so the crystal may be unstable against one.", "Its volume ends 5% smaller than in the measured structure from which it began. The calculation leaves out thermal and zero-point expansion.", "The strongest bonds, judged by their lengths, form separate CH₉N₆ and C₂H₃O₂N₆ groups, and the shortest contact between those is H–O at 1.97 Å. Between atoms other than H it is O–N at 2.84 Å.", "Another structure of this formula, a measured one (COD 4324442) in space group P-1 too, made of separate CH₉N₆ and C₂H₃O₂N₆ groups whose atoms are bonded differently, lies 3 meV per atom above the crystal, which counts as a tie, and has nearly the same volume.", "No moments survive from a start with parallel spins.", "The band gap is indirect, from a point near k = (0.28, 0.03, −0.29) to the zone-boundary point k = (0.5, −0.5, 0). The least direct gap lies at the zone-boundary point k = (0.5, −0.5, 0). Here k is in the reciprocal axes of the conventional cell."]}, "run_times": {"relaxation_and_ground_state": ["The learned potential PET-MAD, first guess at the structure, which DFT may not use (58 atoms): 38 s on 4 vCPUs (AMD EPYC).", "r²SCAN+rVV10 single point, 2 runs (58 atoms, 24 k-points, spin-polarised): 44 to 68 s each on 4 vCPUs (Intel Xeon).", "r²SCAN+rVV10 relaxation, 2 runs (58 atoms): 8 s (24 k-points, 17 steps) and 8 s (18 k-points, 16 steps) on one H100 GPU.", "r²SCAN+rVV10 relaxation, 2 runs (58 atoms, 2 steps): 5 s (24 k-points) and 22 s (84 k-points) on 16 vCPUs (AMD EPYC).", "r²SCAN+rVV10 single point with band energies, 3 runs (58 atoms, 24 k-points): from 6 s (bands at 15 k-points) to 32 s (bands at 108 k-points) on 16 vCPUs (AMD EPYC), summing to 57 s.", "Together these used 32 vCPU-minutes and 17 s of an H100."]}}